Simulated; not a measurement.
{"formula": "LaCe3Ac2N6", "space_group": "C2/m", "property": "magnetic ground state among collinear orders", "method": {"name": "r²SCAN", "program": "dft", "known_error": "On compounds of Ce, Yb and the actinides in our tests, it told rightly whether a magnet has a net moment or is an antiferromagnet in 29 of 41, and gave moments to 30 of 43 that have no magnetic order."}, "notes": ["The moments are spins alone, and a site's is that within a sphere whose radius is about 0.4 of its atom's shortest bond.", "A label such as Ce1 counts that element's sites, in the structure's order.", "The values with spin–orbit coupling rest on a further run, with no atom moved and the spins started along c. All the others leave it out.", "r²SCAN leaves the 4f electron of trivalent Ce at the Fermi level, which can make an insulator a metal. A partly filled 4f shell has several states in r²SCAN, and a calculation can end in one that is up to 0.1 eV per atom above the lowest.", "r²SCAN can give a metal moments that are too large, or that the real one lacks, and can choose the wrong order.", "The moment on Ce is the spin alone, without the orbital moment, which opposes the spin and is usually larger."], "caution": "Some of these results are doubtful; see the notes after them.", "structure": {"cell": {"a": 16.218, "b": 3.697, "c": 7.445, "beta": 103.75}, "sites": [["La", "2a", 0, 0, 0], ["Ce", "2c", 0, 0, 0.5], ["Ce", "4i", 0.3357, 0, 0.1658], ["Ac", "4i", 0.3342, 0, 0.6691], ["N", "4i", 0.1587, 0, 0.6007], ["N", "4i", 0.1689, 0, 0.0646], ["N", "4i", 0.4938, 0, 0.2568]], "relaxed_in": "r²SCAN", "starting_structure": "a calculated one from the Alexandria database"}, "values": {"magnetic_order": "antiferromagnetic", "kind_of_order_is_decided_in_this_method": false, "net_moment_μB_per_formula_unit": 0.0, "site_moments_μB": {"Ce1": [0.53, -0.53], "Ce2": [0.45, -0.45], "N1": [0.03, -0.03], "N3": [0.03, -0.03]}, "with_spin_orbit": {"sizes_of_spin_moments_μB": {"Ce": 0.45}}, "without_it_on_the_same_k_points": {"sizes_of_spin_moments_μB": {"Ce": 0.48}}, "list_of_orders": [{"order": "the ground state's order (spins opposed in none of the Ce1–Ce2 pairs at 3.68 Å, none of the Ce2–Ce2 pairs at 3.74 Å, none at 6.37 Å, all at 6.38 Å and none at 6.43 Å)", "energy_meV_per_magnetic_atom": -1.0}, {"order": "parallel spins", "energy_meV_per_magnetic_atom": 0}, {"order": "spins opposed in none of the Ce1–Ce2 pairs at 3.68 Å, all of the Ce2–Ce2 pairs at 3.74 Å, none at 6.37 Å, all at 6.38 Å and all at 6.43 Å", "energy_meV_per_magnetic_atom": 4.5}, {"order": "spins opposed in all of the Ce1–Ce2 pairs at 3.68 Å, none of the Ce2–Ce2 pairs at 3.74 Å, none at 6.37 Å, all at 6.38 Å and none at 6.43 Å", "energy_meV_per_magnetic_atom": 6.7}]}, "ground_state": {"method": "r²SCAN", "program": "dft", "energy_above_hull_meV_per_atom": 21}, "notes_on_the_results": {"notes": ["By their coarse meshes of k-points, the list's energies can be several meV off.", "The magnetic order is undecided, since the lowest states are too close to rank with confidence. One of them has a net moment of 1.8 μB per formula unit, and the values are for another. Spins are parallel out to 6.37 Å, and opposed in all of the Ce2–Ce2 pairs at 6.38 Å and in none of the Ce1–Ce2 pairs at 6.39 Å.", "This is the lowest state found from 15 collinear starts. The list's distances and energies, per Ce, are from rougher runs with fewer k-points, on the structure relaxed from parallel spins. With the full k-points, and relaxed only where that promised a gain, this state lies 1.5 meV per Ce below parallel spins. Relaxing this order promised next to no gain, so its structure is the one to which the parallel start relaxed. The list leaves out further states, from +5.1 up."]}}